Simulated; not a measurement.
{"formula": "Pd2In", "space_group": "Pnma", "property": "phonon spectrum", "method": {"name": "harmonic phonons by finite displacements in r²SCAN", "program": "The DFT code for the forces and phonopy 4.13 for the interpolation, with our own scripts for the force constants and sums", "known_error": "In our tests on crystals that r²SCAN makes metals without moments, the entropy at 298 K was typically 2% from the measured one and at worst 13% too low (13 crystals), the highest optical frequency at Γ, without any longitudinal shift, typically 4% and at worst 14% (14), and the zone's boundary wasn't tested."}, "notes": ["The force constants are from frozen waves at 10 distinct wavevectors, on a superlattice that is at least 11 Å across.", "The electrons are smeared by 0.15 eV, which weakens any anomaly that comes from the Fermi surface.", "The sums over the modes are given whether or not the crystal survives to each temperature, and leave out anharmonicity, thermal expansion and the electrons' part.", "The k-points can move a metal's low modes far: in our tests a denser mesh raised one by half in one metal, and made a large imaginary one real in another.", "An instability that the Fermi surface causes between the calculated wavevectors could be missed, as could a weak one to a uniform strain.", "The Debye temperature is that of a Debye spectrum with the same mean frequency, and can lie far from the usual one, which rests on the sound waves.", "The dispersion's lines are in the reciprocal axes of the conventional cell, and run from Γ up to the wave that doubles the primitive cell. A point with * is interpolated, which is least sure for the lowest branches, and can make a real mode imaginary.", "Wavevectors q are in the reciprocal axes of the conventional cell."], "values": {"has_imaginary_modes": false, "highest_frequency_cm-1": 200, "optical_frequencies_at_gamma_cm-1": [52, 57, 65, 76, 78, 82, 87, 96, 102, 102, 108, 111, 113, 118, 119, 124, 131, 138, 141, 145, 147, 158, 163, 165, 166, 167, 168, 176, 180, 183, 185, 189, 196], "frequencies_at_zone_boundary_cm-1": {"q = (0, 0, 1/2)": [27, 27, 44, 44, 76, 76, 85, 85, 93, 93, 96, 96, 101, 101, 104, 104, 115, 115, 128, 128, 130, 130, 137, 137, 164, 164, 165, 165, 168, 168, 180, 180, 189, 189, 191, 191], "q = (1/2, 0, 0)": [39, 39, 58, 58, 80, 80, 85, 85, 88, 88, 101, 101, 105, 105, 115, 115, 121, 121, 138, 138, 141, 141, 143, 143, 151, 151, 162, 162, 169, 169, 173, 173, 182, 182, 186, 186], "q = (0, 1/2, 0)": [59, 59, 60, 60, 73, 73, 73, 73, 77, 77, 90, 90, 100, 100, 103, 103, 118, 118, 122, 122, 136, 136, 146, 146, 155, 155, 166, 166, 174, 174, 183, 183, 195, 195, 198, 198], "q = (0, 1/2, 1/2)": [60, 60, 65, 65, 69, 69, 83, 83, 86, 86, 97, 97, 98, 98, 104, 104, 106, 106, 115, 115, 130, 130, 145, 145, 156, 156, 165, 165, 172, 172, 190, 190, 191, 191, 200, 200], "q = (1/2, 0, 1/2)": [62, 62, 68, 68, 75, 75, 80, 80, 95, 95, 101, 101, 114, 114, 116, 116, 122, 122, 128, 128, 134, 134, 135, 135, 149, 149, 158, 158, 174, 174, 180, 180, 184, 184, 184, 184], "q = (1/2, 1/2, 0)": [62, 62, 62, 62, 69, 69, 69, 69, 97, 97, 97, 97, 106, 106, 106, 106, 126, 126, 126, 126, 138, 138, 138, 138, 159, 159, 159, 159, 176, 176, 176, 176, 190, 190, 190, 190], "q = (1/2, 1/2, 1/2)": [64, 64, 64, 64, 79, 79, 79, 79, 98, 98, 98, 98, 112, 112, 112, 112, 120, 120, 120, 120, 132, 132, 132, 132, 160, 160, 160, 160, 176, 176, 176, 176, 192, 192, 192, 192]}, "dispersion_cm-1": {"(ζ, 0, 0)": {"ζ = 0": [0, 0, 0, 52, 57, 65, 76, 78, 82, 87, 96, 102, 102, 108, 111, 113, 118, 119, 123, 131, 138, 141, 145, 147, 158, 163, 165, 166, 167, 168, 176, 180, 183, 185, 189, 196], "ζ = 1/4*": [20, 31, 56, 60, 68, 71, 75, 84, 85, 88, 89, 102, 104, 106, 109, 111, 122, 126, 128, 133, 141, 144, 145, 147, 152, 159, 163, 164, 167, 168, 175, 177, 180, 184, 188, 192], "ζ = 1/2": [39, 39, 58, 58, 80, 80, 85, 85, 88, 88, 101, 101, 105, 105, 115, 115, 121, 121, 138, 138, 141, 141, 143, 143, 151, 151, 162, 162, 169, 169, 173, 173, 182, 182, 186, 186]}, "(0, ζ, 0)": {"ζ = 0": [0, 0, 0, 52, 57, 65, 76, 78, 82, 87, 96, 102, 102, 108, 111, 113, 118, 119, 123, 131, 138, 141, 145, 147, 158, 163, 165, 166, 167, 168, 176, 180, 183, 185, 189, 196], "ζ = 1/4*": [40, 41, 55, 57, 62, 64, 65, 78, 85, 85, 95, 99, 102, 104, 107, 107, 110, 112, 123, 124, 131, 138, 142, 150, 155, 162, 163, 168, 172, 172, 180, 187, 189, 189, 193, 194], "ζ = 1/2": [59, 59, 60, 60, 73, 73, 73, 73, 77, 77, 90, 90, 100, 100, 103, 103, 118, 118, 122, 122, 136, 136, 146, 146, 155, 155, 166, 166, 174, 174, 183, 183, 195, 195, 198, 198]}, "(0, 0, ζ)": {"ζ = 0": [0, 0, 0, 52, 57, 65, 76, 78, 82, 87, 96, 102, 102, 108, 111, 113, 118, 119, 123, 131, 138, 141, 145, 147, 158, 163, 165, 166, 167, 168, 176, 180, 183, 185, 189, 196], "ζ = 1/4*": [13, 22, 40, 47, 63, 66, 74, 81, 87, 92, 97, 99, 106, 107, 111, 111, 114, 118, 124, 126, 134, 135, 139, 143, 163, 165, 165, 165, 167, 168, 178, 182, 183, 188, 190, 194], "ζ = 1/2": [27, 27, 44, 44, 76, 76, 85, 85, 93, 93, 96, 96, 101, 101, 104, 104, 115, 115, 128, 128, 130, 130, 137, 137, 164, 164, 165, 165, 168, 168, 180, 180, 189, 189, 191, 191]}}, "density_of_states": {"bin_width_cm-1": 20, "percent_of_modes": [0, 1, 6, 12, 13, 17, 14, 10, 13, 14, 0]}, "mean_frequency_cm-1": 124, "mean_frequency_by_element_cm-1": {"Pd": 121, "In": 130}, "debye_temperature_of_the_mean_frequency_K": 238, "widest_gap_cm-1": 0, "zero_point_energy_meV_per_atom": 23.0, "vibrational_free_energy_meV_per_atom": {"50 K": 22, "100 K": 17, "200 K": -8, "298 K": -44, "600 K": -199, "1000 K": -465}, "vibrational_entropy_J_per_K_mol_atoms": {"50 K": 5.3, "100 K": 15.7, "200 K": 30.6, "298 K": 40.1, "600 K": 57.2, "1000 K": 69.9}, "isochoric_heat_capacity_J_per_K_mol_atoms": {"50 K": 10.4, "100 K": 19.0, "200 K": 23.2, "298 K": 24.1, "600 K": 24.7, "1000 K": 24.9}, "isochoric_specific_heat_at_298_K_J_per_g_K": 0.221, "mean_on_site_force_constant_N_per_m": {"Pd": 102, "In": 130}, "rms_displacement_along_one_axis_at_298_K_Å": {"Pd": 0.091, "In": 0.087}, "rms_displacement_along_one_axis_at_0_K_Å": {"Pd": 0.039, "In": 0.037}, "rms_displacement_by_axis_at_298_K_Å": {"Pd": {"a": 0.094, "b": 0.088, "c": 0.091}, "In": {"a": 0.092, "b": 0.085, "c": 0.085}}}, "structure": {"cell": {"a": 5.654, "b": 4.234, "c": 8.278}, "sites": [["Pd", "4c", 0.0677, 0.25, 0.2301], ["Pd", "4c", 0.1578, 0.25, 0.572], ["In", "4c", 0.1772, 0.25, 0.9]], "relaxed_in": "r²SCAN", "starting_structure": "a calculated one from the Materials Project"}, "ground_state": {"method": "r²SCAN", "program": "dft", "energy_above_hull_meV_per_atom": 0, "magnetic_order": "none"}, "notes_on_the_results": {"notes": ["The zone's boundary is listed only where a wave doubles the cell. The softest mode there has 67% of its kinetic energy on Pd and 33% on In, and moves the atoms mostly along a.", "The spectrum has no gap wider than 6 cm⁻¹."]}, "run_times": {"this_property": ["r²SCAN single point, 69 runs: from 18 s (12 atoms, 720 k-points) to 12 min (48 atoms, 180 k-points) on 16 vCPUs, summing to 3.3 h.", "phonopy, phonon spectrum and thermal properties from given force constants (12 atoms): 2 s on 4 vCPUs (Intel Xeon).", "phonopy, phonon density of states from given force constants (12 atoms): 1 s on 4 vCPUs (Intel Xeon).", "phonopy, phonon dispersion from given force constants (12 atoms): 1 s on 4 vCPUs (Intel Xeon).", "Together these used 52 vCPU-hours."]}}